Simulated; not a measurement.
{"formula": "Ce11O20", "space_group": "P-1", "property": "a calculation that gave no result", "of": {"calculation": "magnetocrystalline anisotropy", "settings": {"functional": "r2SCAN", "self-consistent": false}}, "method": {"name": "magnetocrystalline anisotropy, for the crystal as relaxed in r²SCAN+U (U = 1 eV on Ce)", "program": "dft"}, "notes": ["The remaining notes are on the crystal's structure and ground state.", "r²SCAN+U can choose the wrong magnetic order, or give one to a crystal that really has none."], "caution": "The crystal's structure or ground state is in some doubt; see the notes after the results.", "structure": {"cell": {"a": 6.729, "b": 6.775, "c": 10.276, "alpha": 96.04, "beta": 89.91, "gamma": 99.73}, "sites": [["Ce", "1a", 0, 0, 0], ["Ce", "2i", 0.1181, 0.5534, 0.1732], ["Ce", "2i", 0.1782, 0.1025, 0.3648], ["Ce", "2i", 0.2723, 0.6403, 0.5253], ["Ce", "2i", 0.3586, 0.1443, 0.7236], ["Ce", "2i", 0.472, 0.7363, 0.9181], ["O", "2i", 0.0471, 0.4291, 0.3714], ["O", "2i", 0.041, 0.1611, 0.7979], ["O", "2i", 0.1424, 0.6579, 0.9595], ["O", "2i", 0.1575, 0.9456, 0.5653], ["O", "2i", 0.2046, 0.2239, 0.1516], ["O", "2i", 0.3127, 0.7996, 0.3341], ["O", "2i", 0.3479, 0.0362, 0.9283], ["O", "2i", 0.3656, 0.3295, 0.5441], ["O", "2i", 0.4568, 0.8174, 0.7043], ["O", "2i", 0.4725, 0.5888, 0.127]], "relaxed_in": "r²SCAN+U (U = 1 eV on Ce)", "starting_structure": "a measured one from the Crystallography Open Database"}, "ground_state": {"method": "r²SCAN+U", "program": "dft", "energy_above_hull_meV_per_atom": 0, "magnetic_order": "ferromagnetic", "kind_of_order_is_decided_in_this_method": false}, "notes_on_the_results": {"notes": ["The anisotropy is not settled, since the spins' response to spin–orbit coupling could not be solved.", "The remaining notes are on the crystal's structure and ground state.", "One compound that might be among its lowest competing phases, Ce₁₆O₂₇ (from the Materials Project, space group P1, with 86 atoms in its primitive cell), went uncalculated, so the energy above the hull may be too low.", "The magnetic order is undecided, since the lowest states are too close to rank with confidence.", "The ground state's Fermi level lies about 0.2 eV above a gap of about 2.2 eV, with 4 electrons between them for every 31 atoms.", "The crystal comes out as a metal with its U, which suits insulators: a U favours moments, and an order of charges or orbitals that would open a gap can be missed."]}, "run_times": {"this_calculation": ["r²SCAN single point with force-theorem magnetic anisotropy, with its SCF unconverged (31 atoms, 96 k-points, spin-polarised): 10 min on 16 vCPUs (AMD EPYC).", "r²SCAN single point with force-theorem magnetic anisotropy, stopped by an error (31 atoms, 96 k-points, spin-polarised): 27 min on 32 vCPUs (AMD EPYC).", "Together these used 17 vCPU-hours."]}}